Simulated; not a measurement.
{"formula": "Sr2ScAlS5", "space_group": "Cmc2_1", "property": "infrared spectrum", "method": {"name": "r²SCAN, from the harmonic vibrations at Γ and the Born charges", "program": "dft", "known_error": "In our tests of r²SCAN on 200 measured infrared and Raman lines of 41 crystals, half of the frequencies were within 1.6% and nine in ten within 7%, soft ones worst, but no intensity was compared with a measurement."}, "notes": ["By symmetry, the optical modes are 9A2, seen in Raman spectra alone; and 17A1 + 8B1 + 17B2, seen in both Raman and infrared spectra.", "Only a few kinds of bond are examined in naming a mode's motion, so it may also stretch others.", "The lines are at their harmonic, transverse frequencies. Stability away from Γ wasn't calculated. Intensities are areas, averaged over directions and for a mole of the formula as it's written. A relative one has the largest as 100, and is null where symmetry forbids the line. Brackets give the direction of the field that is absorbed. Only the main shares of the kinetic energy are given.", "The remaining notes are on the crystal's structure and ground state.", "The gap in r²SCAN is typically 20 to 30% too narrow, by our tests."], "structure": {"cell": {"a": 3.864, "b": 17.317, "c": 12.316}, "sites": [["Sr", "4a", 0, 0.1164, 0], ["Sr", "4a", 0, 0.1298, 0.3616], ["Sc", "4a", 0, 0.2101, 0.6544], ["Al", "4a", 0, 0.4393, 0.2479], ["S", "4a", 0, 0.0495, 0.647], ["S", "4a", 0, 0.2919, 0.0176], ["S", "4a", 0, 0.3132, 0.3019], ["S", "4a", 0, 0.3516, 0.6769], ["S", "4a", 0, 0.5007, 0.4039]], "relaxed_in": "r²SCAN", "starting_structure": "a calculated one from the Alexandria database"}, "values": {"infrared_active_lines": 42, "strongest_line_cm-1": 234, "its_intensity_km_per_mol": 662, "total_intensity_km_per_mol": 4248, "highest_polar_longitudinal_frequency_cm-1": 522, "lines": [{"frequency_cm-1": 59, "symmetry": "A1 (∥ c)", "relative_intensity": 4, "raman_active": true, "kinetic_energy": "Sr 52%, S 36%"}, {"frequency_cm-1": 67, "symmetry": "B2 (∥ b)", "relative_intensity": 2, "raman_active": true, "kinetic_energy": "Sr 82%"}, {"frequency_cm-1": 69, "symmetry": "A1 (∥ c)", "relative_intensity": 0, "raman_active": true, "kinetic_energy": "Sr 51%, S 31%"}, {"frequency_cm-1": 77, "symmetry": "A2", "relative_intensity": null, "raman_active": true, "kinetic_energy": "Sr 63%, S 24%"}, {"frequency_cm-1": 86, "symmetry": "A2", "relative_intensity": null, "raman_active": true, "kinetic_energy": "Sr 50%, S 32%"}, {"frequency_cm-1": 91, "symmetry": "A2", "relative_intensity": null, "raman_active": true, "kinetic_energy": "Sr 56%, S 25%"}, {"frequency_cm-1": 94, "symmetry": "B2 (∥ b)", "relative_intensity": 11, "raman_active": true, "kinetic_energy": "S 43%, Sr 38%"}, {"frequency_cm-1": 95, "symmetry": "A1 (∥ c)", "relative_intensity": 2, "raman_active": true, "kinetic_energy": "Sr 75%"}, {"frequency_cm-1": 98, "symmetry": "B1 (∥ a)", "relative_intensity": 3, "raman_active": true, "kinetic_energy": "Sr 55%, S 26%, Sc 15%"}, {"frequency_cm-1": 106, "symmetry": "A1 (∥ c)", "relative_intensity": 12, "raman_active": true, "kinetic_energy": "S 53%, Sr 26%, Al 17%"}, {"frequency_cm-1": 108, "symmetry": "B1 (∥ a)", "relative_intensity": 0, "raman_active": true, "kinetic_energy": "Sr 82%"}, {"frequency_cm-1": 111, "symmetry": "B2 (∥ b)", "relative_intensity": 3, "raman_active": true, "kinetic_energy": "Sr 74%, S 17%"}, {"frequency_cm-1": 116, "symmetry": "B2 (∥ b)", "relative_intensity": 0, "raman_active": true, "kinetic_energy": "Sr 48%, S 36%"}, {"frequency_cm-1": 125, "symmetry": "B2 (∥ b)", "relative_intensity": 8, "raman_active": true, "kinetic_energy": "S 50%, Sr 29%"}, {"frequency_cm-1": 134, "symmetry": "A1 (∥ c)", "relative_intensity": 8, "raman_active": true, "kinetic_energy": "Sr 72%, S 22%"}, {"frequency_cm-1": 140, "symmetry": "B1 (∥ a)", "relative_intensity": 6, "raman_active": true, "kinetic_energy": "S 49%, Al 26%, Sc 24%"}, {"frequency_cm-1": 142, "symmetry": "A1 (∥ c)", "relative_intensity": 5, "raman_active": true, "kinetic_energy": "S 60%, Sr 23%"}, {"frequency_cm-1": 148, "symmetry": "A2", "relative_intensity": null, "raman_active": true, "kinetic_energy": "S 36%, Sc 30%, Al 25%"}, {"frequency_cm-1": 154, "symmetry": "B2 (∥ b)", "relative_intensity": 0, "raman_active": true, "kinetic_energy": "S 38%, Sr 28%, Sc 18%"}, {"frequency_cm-1": 173, "symmetry": "A1 (∥ c)", "relative_intensity": 2, "raman_active": true, "kinetic_energy": "S 51%, Sr 27%"}, {"frequency_cm-1": 176, "symmetry": "A2", "relative_intensity": null, "raman_active": true, "kinetic_energy": "S 89%"}, {"frequency_cm-1": 179, "symmetry": "B1 (∥ a)", "relative_intensity": 20, "raman_active": true, "kinetic_energy": "S 74%, Sc 23%"}, {"frequency_cm-1": 180, "symmetry": "B2 (∥ b)", "relative_intensity": 4, "raman_active": true, "kinetic_energy": "S 54%, Sr 27%, Sc 16%"}, {"frequency_cm-1": 192, "symmetry": "B2 (∥ b)", "relative_intensity": 2, "raman_active": true, "kinetic_energy": "S 88%"}, {"frequency_cm-1": 197, "symmetry": "A1 (∥ c)", "relative_intensity": 0, "raman_active": true, "kinetic_energy": "S 77%"}, {"frequency_cm-1": 197, "symmetry": "B1 (∥ a)", "relative_intensity": 3, "raman_active": true, "kinetic_energy": "S 94%"}, {"frequency_cm-1": 199, "symmetry": "A2", "relative_intensity": null, "raman_active": true, "kinetic_energy": "S 88%"}, {"frequency_cm-1": 204, "symmetry": "A2", "relative_intensity": null, "raman_active": true, "kinetic_energy": "S 83%"}, {"frequency_cm-1": 207, "symmetry": "B1 (∥ a)", "relative_intensity": 66, "raman_active": true, "kinetic_energy": "S 82%"}, {"frequency_cm-1": 211, "symmetry": "A1 (∥ c)", "relative_intensity": 17, "raman_active": true, "kinetic_energy": "S 78%"}, {"frequency_cm-1": 217, "symmetry": "B2 (∥ b)", "relative_intensity": 1, "raman_active": true, "kinetic_energy": "S 75%"}, {"frequency_cm-1": 230, "symmetry": "B2 (∥ b)", "relative_intensity": 31, "raman_active": true, "kinetic_energy": "S 86%"}, {"frequency_cm-1": 230, "symmetry": "A1 (∥ c)", "relative_intensity": 7, "raman_active": true, "kinetic_energy": "S 87%"}, {"frequency_cm-1": 234, "symmetry": "B1 (∥ a)", "relative_intensity": 100, "raman_active": true, "kinetic_energy": "S 77%, Sc 21%"}, {"frequency_cm-1": 235, "symmetry": "A2", "relative_intensity": null, "raman_active": true, "kinetic_energy": "S 75%, Sc 23%"}, {"frequency_cm-1": 243, "symmetry": "B2 (∥ b)", "relative_intensity": 40, "raman_active": true, "kinetic_energy": "S 83%"}, {"frequency_cm-1": 254, "symmetry": "A1 (∥ c)", "relative_intensity": 22, "raman_active": true, "kinetic_energy": "S 69%, Sc 29%"}, {"frequency_cm-1": 272, "symmetry": "A1 (∥ c)", "relative_intensity": 5, "raman_active": true, "kinetic_energy": "S 80%, Sc 18%"}, {"frequency_cm-1": 286, "symmetry": "B2 (∥ b)", "relative_intensity": 8, "raman_active": true, "kinetic_energy": "S 79%, Sc 15%"}, {"frequency_cm-1": 294, "symmetry": "A1 (∥ c)", "relative_intensity": 27, "raman_active": true, "kinetic_energy": "S 67%, Sc 32%"}, {"frequency_cm-1": 311, "symmetry": "B2 (∥ b)", "relative_intensity": 24, "raman_active": true, "kinetic_energy": "S 80%"}, {"frequency_cm-1": 323, "symmetry": "A1 (∥ c)", "relative_intensity": 0, "raman_active": true, "kinetic_energy": "S 68%, Sc 31%"}, {"frequency_cm-1": 327, "symmetry": "B2 (∥ b)", "relative_intensity": 26, "raman_active": true, "kinetic_energy": "S 63%, Sc 34%"}, {"frequency_cm-1": 330, "symmetry": "A1 (∥ c)", "relative_intensity": 8, "raman_active": true, "kinetic_energy": "S 90%"}, {"frequency_cm-1": 330, "symmetry": "B2 (∥ b)", "relative_intensity": 2, "raman_active": true, "kinetic_energy": "S 79%, Sc 18%"}, {"frequency_cm-1": 385, "symmetry": "A2", "relative_intensity": null, "raman_active": true, "kinetic_energy": "Al 52%, S 48%", "motion": "stretches Al–S"}, {"frequency_cm-1": 386, "symmetry": "B1 (∥ a)", "relative_intensity": 66, "raman_active": true, "kinetic_energy": "Al 52%, S 48%", "motion": "stretches Al–S"}, {"frequency_cm-1": 416, "symmetry": "A1 (∥ c)", "relative_intensity": 7, "raman_active": true, "kinetic_energy": "Al 55%, S 42%", "motion": "stretches Al–S"}, {"frequency_cm-1": 416, "symmetry": "B2 (∥ b)", "relative_intensity": 40, "raman_active": true, "kinetic_energy": "Al 50%, S 42%", "motion": "stretches Al–S"}, {"frequency_cm-1": 497, "symmetry": "A1 (∥ c)", "relative_intensity": 42, "raman_active": true, "kinetic_energy": "Al 65%, S 34%", "motion": "stretches Al–S"}, {"frequency_cm-1": 519, "symmetry": "B2 (∥ b)", "relative_intensity": 6, "raman_active": true, "kinetic_energy": "Al 63%, S 36%", "motion": "stretches Al–S"}]}, "ground_state": {"method": "r²SCAN", "program": "dft", "energy_above_hull_meV_per_atom": 12, "magnetic_order": "none"}, "notes_on_the_results": {"notes": ["The Born charges, as means over directions and each element's atoms, are 2.59 for Sr, 3.41 for Sc, 2.46 for Al and −2.21 for S. A line's dipole needn't follow from the mean Born charges, since their principal values run from 2.48 to 4.40 for Sc, from 1.90 to 2.79 for Al and from −3.26 to −1.40 for S."]}, "run_times": {"this_property": ["r²SCAN DFPT Γ-point phonons, permittivity and Born charges with their ground state (18 atoms, 81 k-points, further k-points of its own for the field's response): 4.1 min on 16 vCPUs (Intel Xeon)."]}}